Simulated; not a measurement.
{"formula": "BaICl", "space_group": "Pnma", "property": "spin–orbit splittings at the band edges", "method": {"name": "r²SCAN with spin–orbit coupling", "program": "dft", "known_error": "In our tests on 11 semiconductors with no atom heavier than tellurium, r²SCAN's split-off energies were typically 5% under the measured ones (in Carrier and Wei, arXiv:cond-mat/0403409), while its gaps are usually too narrow, and its spin splittings have had only one test against measurement (Sakano et al., arXiv:1205.3005)."}, "notes": ["The bands, and so the gap, were made self-consistent with spin–orbit coupling, with no atom moved.", "The crystal has an inversion, which with time reversal keeps every level twofold, so no band's spins are split.", "The remaining notes are on the crystal's structure and ground state.", "The gap of a halide in r²SCAN+rVV10 is typically 25 to 35% too narrow, by our tests.", "With spin–orbit coupling a gap in r²SCAN+rVV10 is usually too narrow, so it needn't be nearer the real one than the gap without."], "caution": "Some of these results are doubtful; see the notes after them.", "structure": {"cell": {"a": 8.538, "b": 4.984, "c": 9.67}, "sites": [["Ba", "4c", 0.2185, 0.25, 0.1201], ["I", "4c", 0.4763, 0.25, 0.8284], ["Cl", "4c", 0.3548, 0.25, 0.4326]], "relaxed_in": "r²SCAN+rVV10", "starting_structure": "a guess, made by putting other elements into another crystal's structure, and relaxing or resizing it with learned potentials"}, "values": {"r²SCAN_gap_without_the_coupling_eV": 4.11, "r²SCAN_gap_with_the_coupling_eV": 3.89, "valence_top_at": "Γ", "conduction_bottom_at": "Γ", "valence_spin_splitting_meV": 0, "valence_spin_splitting_coefficient_α_eV_Å": 0, "conduction_spin_splitting_meV": 0, "conduction_spin_splitting_coefficient_α_eV_Å": 0}, "ground_state": {"method": "r²SCAN+rVV10", "program": "dft", "energy_above_hull_meV_per_atom": 0, "magnetic_order": "none"}, "notes_on_the_results": {"notes": ["Without the coupling, the valence edge at Γ has three levels within 271 meV. With it, the second pair of levels there lies 181 meV lower than the first, and the third 418 meV lower. The closest fit to one threefold level has a split-off energy of 273 meV. That doesn't count as a value, since without the coupling another level lies only 79 meV beyond them, and may be among those pairs.", "Without the coupling, the conduction edge isn't a threefold level that lies clear of the other bands, so it gets no split-off energy."]}, "run_times": {"this_property": ["r²SCAN single point, 2 runs (12 atoms): 8 s (24 k-points) and 25 s (108 k-points) on 4 vCPUs.", "r²SCAN single point with band energies (12 atoms, 24 k-points, bands at 54 k-points): 6 s on 16 vCPUs (AMD EPYC).", "r²SCAN single point with band energies (12 atoms, 24 k-points, bands at 4 k-points): 13 s on 4 vCPUs (Intel Xeon).", "r²SCAN+SOC single point with band energies (12 atoms, 24 k-points, with a search for the band edges over many further k-points): 14 s on 16 vCPUs (AMD EPYC).", "Together these used 8.4 vCPU-minutes."]}}